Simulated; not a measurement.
{"material": "amorphous SiO₂/largely crystalline HfO₂ with an oxide layer of 75% Ta and 25% Pr", "family": "dipole layers between amorphous silica and largely crystalline hafnia", "design": {"dopant": "Pr", "codopant": "Ta", "share": 75}, "added_cations_1e14_per_cm2": {"Pr": 1.81, "Ta": 5.44}, "method": "Learned potentials made this structure. NEP89 quenched the two films, and PET-MAD relaxed them, and then, with every mass set to 25 u, melted the middle of the stack at 5000 K, held it at 3200 K for 4.5 ps, cooled it to 1400 K in 9 ps and then to 100 K, and relaxed it. r²SCAN in our DFT code at 500 eV (PAW, Γ point, dipole correction) then relaxed it for up to 12 steps, towards 0.12 eV/Å. Atoms tagged 0 stayed where the potentials put them, and those tagged 2 moved as one body. The undoped stacks' and crystalline oxides' values were calculated beforehand in our DFT code, with the same PAW files. A threshold shift is the vacuum step of a blank, which is the same stack with a layer of HfO₂, less this stack's. The learned potential is poor for open 4f shells, so it melted La in place of Pr, and only the DFT relaxation tells the two apart. There Pr is trivalent, with its 4f electrons held in the core, so their levels are left out of the gap.", "check_against_measurements": "This method missed its check: for six elements, differences between mean shifts were 0.32 V off, where 0.25 was allowed and predicting no change gives 0.44. That supports a large change's direction, and not its size. The other quantities are unchecked. No measured shift was compared for Pr.", "limits": "There is no silicon channel, gate metal or fixed charge, and the layer was put at the interface by hand. The potentials have no explicit long-range electrostatics. PET-MAD's energies favour large dipoles more than r²SCAN's do, so it probably exaggerates differences between layers. The slab's free faces can set its gap. The melt's height is fixed by an assumed volume for each oxide, which the added thickness mostly repeats.", "note": "This is one small glass. Its step scatters from glass to glass by 0.6 to 1.2 V, depending on the layer, so only the mean of many is a prediction. A state's shares are as our DFT code divides it among the atoms, and another division would give other shares.", "caution": "Some of these results are doubtful; see the notes after them.", "zero_of_the_shifts": "The blank only adds HfO₂ to HfO₂, which should shift nothing, yet its vacuum step lies 0.26 ± 0.05 V from that of the stack with no layer, for an unknown cause. So the zero of these shifts is unsure by about that much, and those from the blank were mostly more negative than the measured ones. This layer's mean shift is negative from the blank and positive from the stack with no layer, so the calculation doesn't show which way it moves a threshold.", "threshold_shift_of_all_cells_V": {"mean": -0.26, "standard_error": 0.074, "cells": 127, "mean_from_the_stack_with_no_layer": 0.009}, "r2SCAN": {"vacuum_step_hafnia_less_silica_eV": -1.364, "slab_gap_eV": 4.156, "highest_filled_state_shares": {"O": 0.95, "Si": 0.01, "Hf": 0.01, "Ta": 0.03, "Pr": 0.0}, "lowest_empty_state_shares": {"O": 0.34, "Si": 0.01, "Hf": 0.02, "Ta": 0.58, "Pr": 0.05}, "threshold_shift_V": -0.053, "largest_force_left_eV_per_angstrom": 0.115, "dopants": {"Pr": {"effective_coordination_number": 6.18, "oxygen_bond_angstrom": 2.471, "share_of_its_oxygens_on_Si": 0.29, "share_of_its_oxygens_on_Hf": 0.36}, "Ta": {"effective_coordination_number": 4.56, "oxygen_bond_angstrom": 1.92, "share_of_its_oxygens_on_Si": 0.4, "share_of_its_oxygens_on_Hf": 0.4}}, "Si_O_Si_bridges": 42, "oxygens_on_one_Si": 13, "O_O_bonds": 0}, "structure_from_the_learned_potentials": {"cell_angstrom": [10.5, 10.5, 30.0], "elements": "O O O O O O Si O O O O O Si Si O O Si O O Si O O Si Si O O O Si O Si Si O O O O O Si O O O Si O O Si Si Si O Si Si Si Si Si O O Si Si O O O O O Si O O Si O O O O O O O Hf O Hf Hf O Hf Hf Hf O Hf O O O O O O O Hf Hf O Hf Hf O O O O Hf O O O Hf O O O O Hf O O O O O Hf O O O Hf Hf Hf O Hf O O O Hf Hf O O O O O O O O O O Hf Hf O O O Hf O O O O Ta O Pr O O O O Ta Ta O O Ta O O O O Ta O O O O Pr Ta", "tags": "11011101000011110100001111110101011001101010001011111001111110011000000121112121222212212121211121221121211211122111211112222122112212222121112211111111111111111111111111", "positions_angstrom": [[6.365, 2.621, 11.946], [2.54, 10.146, 13.446], [5.738, 10.232, 6.45], [1.872, 4.022, 16.452], [4.6, 3.206, 16.345], [5.93, 0.422, 10.302], [6.43, 6.566, 7.678], [0.571, 6.245, 12.046], [1.25, 0.537, 7.563], [0.655, 1.933, 5.442], [3.642, 8.702, 6.888], [6.142, 5.999, 9.199], [2.334, 3.018, 13.623], [4.694, 6.111, 9.999], [10.062, 1.296, 9.222], [4.585, 8.829, 12.468], [0.728, 7.141, 8.079], [1.964, 2.403, 9.73], [9.621, 7.134, 5.532], [8.644, 1.46, 8.417], [10.139, 5.967, 7.836], [3.02, 0.403, 5.77], [3.164, 3.252, 10.471], [8.163, 0.632, 13.248], [7.157, 8.2, 12.028], [8.034, 0.687, 11.657], [9.812, 8.44, 11.432], [10.298, 6.05, 13.453], [0.461, 9.756, 5.337], [5.687, 7.646, 12.499], [0.999, 1.764, 8.599], [3.659, 4.796, 10.091], [2.16, 6.698, 7.426], [0.921, 7.313, 9.651], [4.411, 2.348, 10.025], [4.944, 6.432, 6.963], [1.363, 0.512, 5.946], [7.691, 2.256, 9.506], [6.802, 0.633, 14.199], [7.773, 0.113, 8.191], [4.42, 0.731, 9.86], [8.379, 9.39, 6.02], [8.88, 1.988, 13.745], [7.14, 9.61, 7.077], [4.124, 10.233, 6.827], [3.674, 7.267, 7.598], [1.521, 6.498, 17.222], [10.28, 2.947, 6.427], [0.71, 7.629, 11.194], [8.669, 8.361, 12.589], [3.147, 9.474, 12.106], [6.954, 1.611, 10.827], [9.874, 4.511, 13.61], [0.056, 8.493, 7.483], [9.87, 8.713, 6.03], [4.436, 9.324, 17.148], [8.829, 9.677, 13.55], [2.039, 8.381, 11.685], [0.852, 2.436, 14.067], [9.028, 7.058, 13.504], [0.516, 9.951, 15.472], [9.252, 5.818, 6.48], [8.962, 2.128, 6.965], [5.103, 6.486, 11.512], [9.874, 3.082, 14.387], [9.746, 4.379, 5.836], [3.961, 7.389, 9.194], [6.796, 8.162, 7.741], [7.65, 5.815, 6.885], [4.055, 0.388, 8.321], [0.745, 3.134, 7.743], [3.367, 0.0, 10.864], [5.207, 6.738, 23.133], [8.709, 4.27, 20.846], [5.297, 0.455, 19.473], [8.791, 5.656, 19.327], [5.206, 2.854, 24.606], [6.966, 8.283, 20.568], [3.456, 4.15, 24.236], [1.623, 0.514, 19.146], [1.707, 2.855, 24.609], [6.958, 9.401, 24.234], [10.457, 0.371, 22.848], [6.956, 2.9, 22.652], [6.952, 2.264, 16.263], [5.209, 8.106, 24.604], [5.206, 0.047, 24.658], [3.5, 1.831, 19.034], [3.454, 2.9, 22.651], [1.602, 5.788, 19.226], [3.457, 9.401, 24.234], [7.04, 6.781, 19.192], [6.954, 4.15, 24.236], [10.489, 3.103, 20.533], [3.617, 9.652, 18.714], [1.802, 4.295, 20.755], [3.457, 0.372, 22.844], [5.13, 9.534, 20.876], [8.704, 6.737, 23.134], [10.46, 8.151, 22.648], [1.768, 9.552, 20.572], [8.73, 1.729, 20.945], [10.457, 9.398, 24.235], [1.726, 1.729, 20.9], [3.458, 5.623, 22.847], [10.49, 9.687, 18.733], [5.202, 1.834, 21.015], [1.706, 6.736, 23.132], [10.339, 7.078, 19.022], [3.115, 9.403, 16.164], [3.879, 6.485, 15.61], [8.707, 8.105, 24.605], [8.706, 0.047, 24.663], [7.046, 3.105, 20.468], [3.284, 4.367, 18.649], [5.219, 7.023, 20.939], [10.457, 2.898, 22.654], [8.693, 0.39, 19.228], [10.474, 8.415, 20.532], [3.503, 3.23, 20.556], [8.777, 9.534, 20.72], [5.208, 1.487, 23.133], [3.458, 8.15, 22.649], [1.706, 5.296, 24.659], [5.206, 5.296, 24.661], [5.199, 5.931, 18.943], [1.706, 1.487, 23.136], [8.708, 2.856, 24.609], [7.726, 7.69, 16.068], [5.297, 4.309, 20.268], [8.703, 5.296, 24.662], [6.955, 5.623, 22.846], [1.615, 7.02, 20.96], [6.96, 8.151, 22.648], [1.706, 8.105, 24.603], [6.959, 0.375, 22.846], [1.707, 0.046, 24.661], [3.478, 8.34, 20.538], [10.456, 4.15, 24.238], [3.4, 6.833, 19.204], [7.513, 4.077, 18.62], [8.754, 7.018, 21.018], [8.708, 1.488, 23.137], [10.454, 5.623, 22.848], [8.344, 10.449, 17.027], [2.109, 1.236, 17.007], [3.223, 1.947, 14.474], [2.237, 5.746, 15.619], [10.444, 1.684, 19.037], [9.969, 8.031, 16.668], [7.107, 4.645, 14.961], [0.727, 6.603, 14.695], [5.6, 9.22, 15.785], [6.967, 1.618, 19.106], [2.127, 0.196, 15.237], [6.806, 0.415, 16.164], [0.012, 4.487, 19.04], [8.894, 5.692, 17.17], [7.826, 4.244, 16.634], [5.867, 7.027, 13.968], [5.059, 7.856, 17.601], [6.905, 9.667, 19.101], [2.788, 3.065, 12.05], [5.995, 7.178, 15.883], [6.026, 5.579, 17.066], [2.56, 4.552, 14.056], [5.179, 0.385, 17.334], [9.417, 3.336, 15.909], [5.726, 3.087, 14.065], [3.133, 2.93, 17.278]]}, "structure_after_r2SCAN": {"cell_angstrom": [10.5, 10.5, 30.0], "elements": "O O O O O O Si O O O O O Si Si O O Si O O Si O O Si Si O O O Si O Si Si O O O O O Si O O O Si O O Si Si Si O Si Si Si Si Si O O Si Si O O O O O Si O O Si O O O O O O O Hf O Hf Hf O Hf Hf Hf O Hf O O O O O O O Hf Hf O Hf Hf O O O O Hf O O O Hf O O O O Hf O O O O O Hf O O O Hf Hf Hf O Hf O O O Hf Hf O O O O O O O O O O Hf Hf O O O Hf O O O O Ta O Pr O O O O Ta Ta O O Ta O O O O Ta O O O O Pr Ta", "tags": "11011101000011110100001111110101011001101010001011111001111110011000000121112121222212212121211121221121211211122111211112222122112212222121112211111111111111111111111111", "positions_angstrom": [[6.463, 2.736, 11.873], [2.764, 10.346, 13.38], [5.738, 10.232, 6.45], [2.22, 4.262, 16.349], [4.974, 3.483, 16.26], [5.994, 0.514, 10.296], [6.43, 6.566, 7.678], [0.799, 6.328, 11.987], [1.25, 0.537, 7.563], [0.655, 1.933, 5.442], [3.642, 8.702, 6.888], [6.142, 5.999, 9.199], [2.641, 3.17, 13.565], [4.711, 6.144, 10.003], [10.064, 1.292, 9.219], [4.753, 8.958, 12.369], [0.728, 7.141, 8.079], [1.994, 2.416, 9.7], [9.621, 7.134, 5.532], [8.644, 1.46, 8.417], [10.139, 5.967, 7.836], [3.02, 0.403, 5.77], [3.208, 3.292, 10.39], [8.435, 0.705, 13.142], [7.311, 8.262, 11.838], [8.172, 0.809, 11.576], [9.98, 8.515, 11.35], [10.492, 6.113, 13.365], [0.461, 9.756, 5.337], [5.842, 7.762, 12.376], [0.999, 1.764, 8.599], [3.674, 4.851, 10.071], [2.16, 6.698, 7.426], [1.036, 7.361, 9.618], [4.468, 2.438, 9.887], [4.944, 6.432, 6.963], [1.363, 0.512, 5.946], [7.716, 2.329, 9.445], [7.102, 0.83, 14.114], [7.773, 0.113, 8.191], [4.497, 0.818, 9.81], [8.379, 9.39, 6.02], [9.316, 1.97, 13.636], [7.14, 9.61, 7.077], [4.124, 10.233, 6.827], [3.674, 7.267, 7.598], [1.863, 6.742, 17.077], [10.28, 2.947, 6.427], [0.885, 7.718, 11.152], [8.807, 8.378, 12.463], [3.303, 9.599, 12.056], [7.029, 1.7, 10.794], [10.205, 4.532, 13.504], [0.056, 8.493, 7.483], [9.87, 8.713, 6.03], [4.778, 9.564, 17.018], [8.972, 9.696, 13.432], [2.184, 8.506, 11.663], [1.229, 2.51, 14.164], [9.154, 7.033, 13.324], [0.832, 10.1, 15.427], [9.252, 5.818, 6.48], [8.962, 2.128, 6.965], [5.164, 6.568, 11.495], [10.202, 3.13, 14.33], [9.746, 4.379, 5.836], [3.961, 7.389, 9.194], [6.796, 8.162, 7.741], [7.65, 5.815, 6.885], [4.055, 0.388, 8.321], [0.745, 3.134, 7.743], [3.443, 0.132, 10.826], [5.608, 7.01, 22.986], [9.086, 4.529, 20.705], [5.685, 0.705, 19.343], [9.163, 5.893, 19.179], [5.608, 3.126, 24.459], [7.363, 8.538, 20.418], [3.858, 4.422, 24.089], [2.01, 0.762, 19.028], [2.108, 3.126, 24.462], [7.359, 9.673, 24.087], [10.858, 0.643, 22.701], [7.358, 3.172, 22.505], [7.28, 2.443, 16.148], [5.611, 8.378, 24.457], [5.608, 0.318, 24.511], [3.895, 2.077, 18.903], [3.856, 3.171, 22.504], [1.981, 6.044, 19.078], [3.858, 9.672, 24.087], [7.43, 7.038, 19.043], [7.356, 4.422, 24.089], [10.877, 3.366, 20.393], [3.983, 9.892, 18.587], [2.191, 4.561, 20.618], [3.858, 0.644, 22.697], [5.515, 9.79, 20.739], [9.106, 7.008, 22.987], [10.862, 8.422, 22.501], [2.159, 9.811, 20.454], [9.123, 1.992, 20.8], [10.858, 9.67, 24.088], [2.127, 1.997, 20.76], [3.859, 5.894, 22.7], [10.886, 9.936, 18.614], [5.6, 2.095, 20.872], [2.108, 7.008, 22.985], [10.696, 7.331, 18.865], [3.455, 9.677, 16.049], [4.148, 6.717, 15.467], [9.109, 8.377, 24.458], [9.108, 0.319, 24.516], [7.429, 3.351, 20.325], [3.657, 4.611, 18.52], [5.613, 7.283, 20.788], [10.859, 3.17, 22.507], [9.099, 0.642, 19.085], [10.86, 8.669, 20.384], [3.89, 3.49, 20.418], [9.162, 9.796, 20.578], [5.609, 1.759, 22.986], [3.859, 8.421, 22.502], [2.108, 5.568, 24.512], [5.608, 5.568, 24.514], [5.58, 6.186, 18.817], [2.108, 1.758, 22.989], [9.11, 3.127, 24.462], [8.055, 7.914, 15.906], [5.683, 4.567, 20.137], [9.104, 5.568, 24.515], [7.357, 5.894, 22.699], [1.989, 7.28, 20.808], [7.362, 8.423, 22.501], [2.108, 8.376, 24.456], [7.361, 0.646, 22.699], [2.109, 0.317, 24.514], [3.861, 8.596, 20.396], [10.857, 4.422, 24.091], [3.777, 7.072, 19.084], [7.866, 4.318, 18.488], [9.151, 7.274, 20.87], [9.11, 1.759, 22.99], [10.856, 5.894, 22.701], [8.753, 10.666, 16.906], [2.446, 1.488, 16.907], [3.644, 2.174, 14.375], [2.52, 5.964, 15.459], [10.835, 1.941, 18.911], [10.308, 8.201, 16.562], [7.437, 4.809, 14.826], [0.882, 6.734, 14.609], [5.933, 9.444, 15.657], [7.357, 1.855, 18.968], [2.392, 0.431, 15.156], [7.182, 0.593, 16.078], [0.392, 4.744, 18.909], [9.255, 5.896, 17.003], [8.153, 4.462, 16.496], [6.137, 7.221, 13.859], [5.397, 8.087, 17.471], [7.288, 9.906, 18.951], [2.875, 3.103, 11.967], [6.325, 7.41, 15.753], [6.387, 5.813, 16.932], [2.823, 4.729, 13.918], [5.543, 0.61, 17.218], [9.712, 3.45, 15.825], [6.02, 3.165, 14.056], [3.498, 3.178, 17.163]]}, "notes_on_the_results": {"known_limit": "Where our DFT code holds a lanthanide's 4f shell in the core, it uses pslibrary's PAW files with an added f projector. That projector was set by agreement with VASP, so a repeat in VASP isn't wholly independent. "}, "run_times": ["melt and quench of 2 cells with the learned potential PET-MAD, 64 runs (170 atoms): 3,091 to 5,997 s each on 4 vCPUs (AMD EPYC, Intel Xeon).", "r²SCAN relaxation in our DFT code, 128 runs (170 atoms): 136 to 836 s each on 16 vCPUs (AMD EPYC, Intel Xeon).", "HSE06 single point in our DFT code, 4 runs (170 atoms): 491 to 578 s each on 16 vCPUs (AMD EPYC)."]}